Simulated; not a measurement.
{"formula": "RbTbSe2", "space_group": "R-3m", "property": "relaxed structure and ground state", "method": {"name": "vdW-DF-cx", "program": "VASP 6.6.1", "in_general": "The crystal is relaxed with density functional theory in VASP, a plane-wave PAW code, using vdW-DF-cx, a nonlocal van der Waals functional, with spin. DFT starts from a learned potential's guess (PET-MAD or PET-OMat) where that lies near the starting structure, and from the starting structure too where the guess goes far. A few collinear magnetic orders are tried wherever a moment survives, and the relaxation keeps the starting symmetry unless such an order lowers it. All this is at 0 K, for perfectly ordered crystals, without zero-point energy, spin–orbit coupling or a Hubbard U. VASP gives the energies, forces and stresses, and our own optimiser moves the atoms and the cell, with the stress corrected for the finite cutoff.", "caveats": ["Holding 4f in the core can leave false steps in formation energy against La and Lu, which keep it in the valence. We haven't measured them in vdW-DF-cx. A frozen 4f shell overstates the lanthanides' contraction. In our r²SCAN tests against measured cells, insulators' volumes were typically 2% too large with Pr or Nd and 1 to 2% too small with Dy to Tm, against 0.5% too large with Y, La or Lu.", "Our PAW files hold the 4f electrons of Tb in the core, as those of a trivalent ion, so its 4f moments and levels are left out unless a method treats that shell by name."]}, "notes": ["Tb is calculated as trivalent, with its 4f electrons held in the core, so their moment and levels are left out.", "Holding 4f in the core can leave false steps in formation energy against La and Lu, which keep it in the valence. We haven't measured them in vdW-DF-cx. A frozen 4f shell overstates the lanthanides' contraction. In our r²SCAN tests against measured cells, insulators' volumes were typically 2% too large with Pr or Nd and 1 to 2% too small with Dy to Tm, against 0.5% too large with Y, La or Lu."], "values": {"volume_Å3_per_atom": 30.03, "density_g_per_cm3": 5.56, "formation_energy_eV_per_atom": -1.78, "band_gap_eV": 1.81, "least_direct_gap_eV": 2.52, "magnetic_order_without_4f_moments": "none"}, "structure": {"cell": {"a": 4.19, "c": 23.7}, "sites": [["Rb", "3a", 0, 0, 0], ["Tb", "3b", 0, 0, 0.5], ["Se", "6c", 0, 0, 0.2328]], "relaxed_in": "vdW-DF-cx", "starting_structure": "a measured one from the Crystallography Open Database", "before_relaxation": {"space_group": "R-3m", "cell": {"a": 4.22, "c": 23.631}, "sites": [["Rb", "3a", 0, 0, 0], ["Tb", "3b", 0, 0, 0.5], ["Se", "6c", 0, 0, 0.2327]]}}, "measured": ["Measured at 153 K: a = 4.220 Å and c = 23.631 Å (Deng et al., Inorganic Chemistry, 2002; COD 4318775). The relaxed volume is 1.1% smaller. In the measured cell, the relaxed fractional coordinates put every atom within 0.01 Å of its measured place."], "notes_on_the_results": {"notes": ["Relaxed RbTbSe₂: space group R-3m, 4 atoms in the primitive cell, 30.03 Å³ per atom, 5.56 g/cm³", "Neighbours: Rb has 6 Se at 3.39 Å [RbSe₆ octahedron, angles 76 to 104°]. Tb has 6 Se at 2.88 Å [TbSe₆ octahedron, angles 87 to 93°]. Se has 3 Tb at 2.88 Å and 3 Rb at 3.39 Å.", "Formation energy: −1.780 eV per atom, from bcc Rb (space group Im-3m), hcp Tb (space group P6_3/mmc) and trigonal Se (space group P3_121).", "Magnetism: no moments survive from a start with parallel spins. Tb's 4f moment is left out, since its 4f electrons are held in the core.", "Band gap (vdW-DF-cx): 1.81 eV, indirect, from Γ to the zone-boundary point k = (0, 0.5, 1). The least direct gap is 2.52 eV, at the zone-boundary point k = (0, 0.5, 1). Here k is in the reciprocal axes of the conventional cell."]}, "run_times": {"this_calculation": ["VASP, vdW-DF-cx single point, 2 runs (4 atoms): 17 s (49 k-points, spin-polarised, light settings) and 28 s (196 k-points) on 16 vCPUs (AMD EPYC).", "The learned potential PET-OMat, finite-difference Hessian to precondition DFT's relaxation (4 atoms): 9 s on 4 vCPUs (Intel Xeon).", "VASP, vdW-DF-cx relaxation (4 atoms, 49 k-points, 3 steps): 37 s on 16 vCPUs (AMD EPYC).", "VASP, vdW-DF-cx single point with band energies (4 atoms, 100 k-points, bands at 77 k-points): 40 s on 16 vCPUs (AMD EPYC).", "Together these used 33 vCPU-minutes."]}}